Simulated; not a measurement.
{"formula": "VNiGa2", "space_group": "P4/mmm", "property": "relaxed structure and formation energy", "method": {"name": "r²SCAN", "program": "dft", "known_error": "On magnetic metals in our tests, it missed measured formation enthalpies by 0.08 eV per atom and volumes by 2% on average. Its competing phases and elements may have used any of our builds. Put on one zero, their energies agreed within 0.13 meV per atom in nine of ten, but about one magnetic run in fifty ended in another state."}, "notes": ["A learned potential took the relaxation's first steps, and DFT finished it. No distortion of lower symmetry was looked for, except any that an order of spins or orbitals brings, so the crystal may be unstable against one.", "The hull is built from a list of measured and predicted phases of these elements, in the same method. Most of those were relaxed by a learned potential and then loosely by DFT, which in a few left the potential's cell as it was.", "In our tests the cohesive energies of 22 transition metals missed by 0.4 eV per atom on average, and a compound carries its elements' errors in proportion.", "The states at the Fermi level are averaged over about 0.1 eV.", "The formation energy is relative to bcc V, ferromagnetic fcc Ni and α-Ga.", "Our list of phases has no other structure of this formula, so none was compared.", "r²SCAN can give a metal moments that are too large, or that the real one lacks, and can choose the wrong order."], "values": {"formation_energy_eV_per_atom": -0.288, "energy_above_hull_meV_per_atom": 85, "cohesive_energy_eV_per_atom": 4.04, "band_gap_eV": 0.0, "states_at_fermi_level_per_eV_per_atom": 0.52, "unenhanced_sommerfeld_coefficient_mJ_per_K2_per_mol_of_atoms": 1.23, "density_g_per_cm3": 7.97, "volume_Å3_per_atom": 12.98, "magnetic_order": "antiferromagnetic", "kind_of_order_is_decided_in_this_method": true, "net_moment_μB_per_formula_unit": 0.0, "dimensions_of_bonding": 3, "is_polar": false, "nearest_neighbours_Å": {"Ni–Ga": 2.62, "V–Ga": 2.62}, "neighbours": {"V": "8 Ga at 2.62 Å and 4 Ni at 2.69 Å [cuboctahedron]", "Ni": "8 Ga at 2.62 Å and 4 V at 2.69 Å [cuboctahedron]", "Ga": "4 V at 2.62 Å, 4 Ni at 2.62 Å and 4 Ga at 2.69 Å [cuboctahedron]"}, "shortest_distances_of_other_pairs_Å": {"V–V": 3.6, "Ni–Ni": 3.6}, "lowest_mixture_of_other_formulas": [{"formula": "Ni2Ga3", "space_group": "P-3m1", "share_of_atoms": 0.625, "formation_energy_eV_per_atom": -0.426, "structure_is_from": "the Materials Project"}, {"formula": "V3Ga", "space_group": "Fm-3m", "share_of_atoms": 0.25, "formation_energy_eV_per_atom": -0.278, "structure_is_from": "our own calculations"}, {"formula": "VGa", "space_group": "P4/mmm", "share_of_atoms": 0.125, "formation_energy_eV_per_atom": -0.301, "structure_is_by_analogy": true}], "energy_above_that_mixture_meV_per_atom": 85}, "structure": {"cell": {"a": 3.8, "c": 3.595}, "sites": [["V", "1a", 0, 0, 0], ["Ni", "1c", 0.5, 0.5, 0], ["Ga", "2e", 0, 0.5, 0.5]], "relaxed_in": "r²SCAN", "before_relaxation": {"source": "a calculated one from the Alexandria database", "space_group": "P4/mmm", "cell": {"a": 3.85, "c": 3.597}, "sites": [["V", "1a", 0, 0, 0], ["Ni", "1c", 0.5, 0.5, 0], ["Ga", "2e", 0, 0.5, 0.5]]}}, "run_times": {"relaxation_and_ground_state": ["The learned potential PET-OMat, first guess at the structure, which DFT may not use (4 atoms): 5 s on 4 vCPUs (AMD EPYC).", "r²SCAN single point, 10 runs: from 6 s (4 atoms, 588 k-points, spin-polarised, light settings) to 43 s (8 atoms, 384 k-points, spin-polarised, light settings) on 4 vCPUs (Intel Xeon), summing to 2.3 min.", "r²SCAN single point (8 atoms, 1,944 k-points, spin-polarised): 17 s on 16 vCPUs (Intel Xeon).", "r²SCAN relaxation (4 atoms, 686 k-points, spin-polarised, 6 steps): 13 s on 4 vCPUs (Intel Xeon).", "r²SCAN relaxation (4 atoms, 3,888 k-points, spin-polarised, 4 steps): 15 s on 16 vCPUs (Intel Xeon).", "r²SCAN single point (8 atoms, 300 k-points, spin-polarised, light settings): 38 s on 4 vCPUs (Intel Xeon).", "r²SCAN single point with band energies (8 atoms, 1,944 k-points, bands at 205 k-points, spin-polarised): 28 s on 16 vCPUs (Intel Xeon).", "Together these used 29 vCPU-minutes."]}}